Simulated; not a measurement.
{"series": "Core levels of the products of the adsorption of CF2 on Ru(0001)", "what_changes": "how the surface is ended", "about": "These values are gathered from the members' own records, and the series may have further members that aren't given here. A pair of members is compared in the methods that have both. The methods disagree on it if two put it in opposite orders, each by more than any stated margin, and it's otherwise too close to tell if one is within that margin. Signs are counted likewise. A percentage is null where the mean size is within the margin. Agreement between methods doesn't show that they're right.", "quantities": [{"quantity": "C 1s binding energy from the Fermi level, in eV", "methods_and_checks": ["Plane-wave PAW DFT in VASP 6.6.1, as the difference of total energies with and without a core hole, corrected on a surface for the hole's periodic images. Each functional takes the same structure, which r²SCAN+rVV10 in our DFT code relaxed, mostly from a learned potential's proposal. Each element's binding energies are tied to one measured line, so the functionals' agreement on their size shows little, and it's their changes between members that test them. The runs have a frozen core, and on our test molecules r²SCAN's 2p shifts of Al, Si, P and S were on average 6 to 7% larger than all-electron PySCF's, by up to 0.6 eV, and some metals' were off by as large a share or more. A small shift whose initial- and final-state parts nearly cancel can be off by a larger one. A member with unlike atoms of an element gives the sort that its note names. Unless the quantity names an element, that atom can be of another element from one member to the next, as the one that binds comes first. Outside metals each face has its own zero, its vacuum level, so a change of binding energy between faces includes that of their potentials, and spectra wouldn't show it as it stands. Members can differ in their site and coverage, and their own records have the known errors."], "members": [{"member": "Ru(0001), with a full layer of H in fcc hollows", "note": "1s of C in CHF2, bonded to H and 2 F, and to Ru of the surface; its sort is unchecked against measurements", "r²SCAN": 287.11, "RPBE": 287.07, "PBEsol": 287.18}, {"member": "Ru(0001), with a quarter layer of O in hcp hollows (2×2)", "note": "1s of C in CF, bonded to F, and to 3 Ru of the surface; its sort is unchecked against measurements", "r²SCAN": 284.97, "RPBE": 285.01, "PBEsol": 285.22}], "agreement": {"margin": 0.1, "all methods": {"on_each_member's_sign": {"agree": 2, "disagree": 0}, "on_each_pair's_order": {"agree": 1, "disagree": 0}}, "RPBE against r²SCAN": {"on_each_member's_sign": {"agree": 2, "disagree": 0}, "on_each_pair's_order": {"agree": 1, "disagree": 0}, "mean_difference": 0.0, "mean_absolute_difference_as_percent_of_the_mean_size": 0.0, "mean_absolute_difference_in_changes_between_members_as_percent_of_their_mean_size": 3.7}, "PBEsol against r²SCAN": {"on_each_member's_sign": {"agree": 2, "disagree": 0}, "on_each_pair's_order": {"agree": 1, "disagree": 0}, "mean_difference": 0.16, "mean_absolute_difference_as_percent_of_the_mean_size": 0.1, "mean_absolute_difference_in_changes_between_members_as_percent_of_their_mean_size": 8.4}}}, {"quantity": "shift from free CF2's C bonded to 2 F, in eV", "methods_and_checks": ["Plane-wave PAW DFT in VASP 6.6.1, as the difference of total energies with and without a core hole, corrected on a surface for the hole's periodic images. Each functional takes the same structure, which r²SCAN+rVV10 in our DFT code relaxed, mostly from a learned potential's proposal. Each element's binding energies are tied to one measured line, so the functionals' agreement on their size shows little, and it's their changes between members that test them. The runs have a frozen core, and on our test molecules r²SCAN's 2p shifts of Al, Si, P and S were on average 6 to 7% larger than all-electron PySCF's, by up to 0.6 eV, and some metals' were off by as large a share or more. A small shift whose initial- and final-state parts nearly cancel can be off by a larger one. A member with unlike atoms of an element gives the sort that its note names. Unless the quantity names an element, that atom can be of another element from one member to the next, as the one that binds comes first. Outside metals each face has its own zero, its vacuum level, so a change of binding energy between faces includes that of their potentials, and spectra wouldn't show it as it stands. Members can differ in their site and coverage, and their own records have the known errors."], "members": [{"member": "Ru(0001), with a full layer of H in fcc hollows", "note": "1s of C in CHF2, bonded to H and 2 F, and to Ru of the surface; counted from free CF2's C bonded to 2 F; its sort is unchecked against measurements", "r²SCAN": -6.09, "RPBE": -5.97, "PBEsol": -5.9}, {"member": "Ru(0001), with a quarter layer of O in hcp hollows (2×2)", "note": "1s of C in CF, bonded to F, and to 3 Ru of the surface; counted from free CF2's C bonded to 2 F; its sort is unchecked against measurements", "r²SCAN": -8.02, "RPBE": -7.84, "PBEsol": -7.59}], "agreement": {"margin": 0.1, "all methods": {"on_each_member's_sign": {"agree": 2, "disagree": 0}, "on_each_pair's_order": {"agree": 1, "disagree": 0}}, "RPBE against r²SCAN": {"on_each_member's_sign": {"agree": 2, "disagree": 0}, "on_each_pair's_order": {"agree": 1, "disagree": 0}, "mean_difference": 0.15, "mean_absolute_difference_as_percent_of_the_mean_size": 2.1, "mean_absolute_difference_in_changes_between_members_as_percent_of_their_mean_size": 3.1}, "PBEsol against r²SCAN": {"on_each_member's_sign": {"agree": 2, "disagree": 0}, "on_each_pair's_order": {"agree": 1, "disagree": 0}, "mean_difference": 0.31, "mean_absolute_difference_as_percent_of_the_mean_size": 4.4, "mean_absolute_difference_in_changes_between_members_as_percent_of_their_mean_size": 12.4}}}, {"quantity": "F 1s binding energy from the Fermi level, in eV", "methods_and_checks": ["Plane-wave PAW DFT in VASP 6.6.1, as the difference of total energies with and without a core hole, corrected on a surface for the hole's periodic images. Each functional takes the same structure, which r²SCAN+rVV10 in our DFT code relaxed, mostly from a learned potential's proposal. Each element's binding energies are tied to one measured line, so the functionals' agreement on their size shows little, and it's their changes between members that test them. The runs have a frozen core, and on our test molecules r²SCAN's 2p shifts of Al, Si, P and S were on average 6 to 7% larger than all-electron PySCF's, by up to 0.6 eV, and some metals' were off by as large a share or more. A small shift whose initial- and final-state parts nearly cancel can be off by a larger one. A member with unlike atoms of an element gives the sort that its note names. Unless the quantity names an element, that atom can be of another element from one member to the next, as the one that binds comes first. Outside metals each face has its own zero, its vacuum level, so a change of binding energy between faces includes that of their potentials, and spectra wouldn't show it as it stands. Members can differ in their site and coverage, and their own records have the known errors."], "members": [{"member": "Ru(0001), with a full layer of H in fcc hollows", "note": "1s of F in CHF2, bonded to C; its sort is unchecked against measurements", "r²SCAN": 685.62, "RPBE": 685.64, "PBEsol": 685.69}, {"member": "Ru(0001), with a quarter layer of O in hcp hollows (2×2)", "note": "1s of F, bonded to 2 Ru of the surface; its sort is unchecked against measurements", "r²SCAN": 682.81, "RPBE": 682.85, "PBEsol": 682.98}], "agreement": {"margin": 0.1, "all methods": {"on_each_member's_sign": {"agree": 2, "disagree": 0}, "on_each_pair's_order": {"agree": 1, "disagree": 0}}, "RPBE against r²SCAN": {"on_each_member's_sign": {"agree": 2, "disagree": 0}, "on_each_pair's_order": {"agree": 1, "disagree": 0}, "mean_difference": 0.03, "mean_absolute_difference_as_percent_of_the_mean_size": 0.0, "mean_absolute_difference_in_changes_between_members_as_percent_of_their_mean_size": 0.7}, "PBEsol against r²SCAN": {"on_each_member's_sign": {"agree": 2, "disagree": 0}, "on_each_pair's_order": {"agree": 1, "disagree": 0}, "mean_difference": 0.12, "mean_absolute_difference_as_percent_of_the_mean_size": 0.0, "mean_absolute_difference_in_changes_between_members_as_percent_of_their_mean_size": 3.6}}}, {"quantity": "shift from free CF2's F bonded to C, in eV", "methods_and_checks": ["Plane-wave PAW DFT in VASP 6.6.1, as the difference of total energies with and without a core hole, corrected on a surface for the hole's periodic images. Each functional takes the same structure, which r²SCAN+rVV10 in our DFT code relaxed, mostly from a learned potential's proposal. Each element's binding energies are tied to one measured line, so the functionals' agreement on their size shows little, and it's their changes between members that test them. The runs have a frozen core, and on our test molecules r²SCAN's 2p shifts of Al, Si, P and S were on average 6 to 7% larger than all-electron PySCF's, by up to 0.6 eV, and some metals' were off by as large a share or more. A small shift whose initial- and final-state parts nearly cancel can be off by a larger one. A member with unlike atoms of an element gives the sort that its note names. Unless the quantity names an element, that atom can be of another element from one member to the next, as the one that binds comes first. Outside metals each face has its own zero, its vacuum level, so a change of binding energy between faces includes that of their potentials, and spectra wouldn't show it as it stands. Members can differ in their site and coverage, and their own records have the known errors."], "members": [{"member": "Ru(0001), with a full layer of H in fcc hollows", "note": "1s of F in CHF2, bonded to C; counted from free CF2's F bonded to C; its sort is unchecked against measurements", "r²SCAN": -4.87, "RPBE": -4.87, "PBEsol": -4.81}, {"member": "Ru(0001), with a quarter layer of O in hcp hollows (2×2)", "note": "1s of F, bonded to 2 Ru of the surface; counted from free CF2's F bonded to C; its sort is unchecked against measurements", "r²SCAN": -7.47, "RPBE": -7.47, "PBEsol": -7.25}], "agreement": {"margin": 0.1, "all methods": {"on_each_member's_sign": {"agree": 2, "disagree": 0}, "on_each_pair's_order": {"agree": 1, "disagree": 0}}, "RPBE against r²SCAN": {"on_each_member's_sign": {"agree": 2, "disagree": 0}, "on_each_pair's_order": {"agree": 1, "disagree": 0}, "mean_difference": 0.0, "mean_absolute_difference_as_percent_of_the_mean_size": 0.0, "mean_absolute_difference_in_changes_between_members_as_percent_of_their_mean_size": 0.0}, "PBEsol against r²SCAN": {"on_each_member's_sign": {"agree": 2, "disagree": 0}, "on_each_pair's_order": {"agree": 1, "disagree": 0}, "mean_difference": 0.14, "mean_absolute_difference_as_percent_of_the_mean_size": 2.3, "mean_absolute_difference_in_changes_between_members_as_percent_of_their_mean_size": 6.2}}}, {"quantity": "shift from the substrate's own line, of a surface atom that the species has changed, in eV", "methods_and_checks": ["Plane-wave PAW DFT in VASP 6.6.1, as the difference of total energies with and without a core hole, corrected on a surface for the hole's periodic images. Each functional takes the same structure, which r²SCAN+rVV10 in our DFT code relaxed, mostly from a learned potential's proposal. Each element's binding energies are tied to one measured line, so the functionals' agreement on their size shows little, and it's their changes between members that test them. The runs have a frozen core, and on our test molecules r²SCAN's 2p shifts of Al, Si, P and S were on average 6 to 7% larger than all-electron PySCF's, by up to 0.6 eV, and some metals' were off by as large a share or more. A small shift whose initial- and final-state parts nearly cancel can be off by a larger one. A member with unlike atoms of an element gives the sort that its note names. Unless the quantity names an element, that atom can be of another element from one member to the next, as the one that binds comes first. Outside metals each face has its own zero, its vacuum level, so a change of binding energy between faces includes that of their potentials, and spectra wouldn't show it as it stands. Members can differ in their site and coverage, and their own records have the known errors."], "members": [{"member": "Ru(0001), with a full layer of H in fcc hollows", "note": "3d5/2 of surface Ru bonded to 2 H and 9 Ru, and to C of the species; its sort is unchecked against measurements", "r²SCAN": -0.11, "RPBE": -0.11, "PBEsol": -0.14}, {"member": "Ru(0001), with a quarter layer of O in hcp hollows (2×2)", "note": "3d5/2 of surface Ru bonded to 9 Ru, and to C of the species; its sort is unchecked against measurements", "r²SCAN": -0.38, "RPBE": -0.36, "PBEsol": -0.36}], "agreement": {"margin": 0.1, "all methods": {"on_each_member's_sign": {"agree": 2, "disagree": 0}, "on_each_pair's_order": {"agree": 1, "disagree": 0}}, "RPBE against r²SCAN": {"on_each_member's_sign": {"agree": 2, "disagree": 0}, "on_each_pair's_order": {"agree": 1, "disagree": 0}, "mean_difference": 0.01, "mean_absolute_difference_as_percent_of_the_mean_size": 4.1, "mean_absolute_difference_in_changes_between_members_as_percent_of_their_mean_size": 7.4}, "PBEsol against r²SCAN": {"on_each_member's_sign": {"agree": 2, "disagree": 0}, "on_each_pair's_order": {"agree": 1, "disagree": 0}, "mean_difference": -0.005, "mean_absolute_difference_as_percent_of_the_mean_size": 10.2, "mean_absolute_difference_in_changes_between_members_as_percent_of_their_mean_size": 18.5}}}]}